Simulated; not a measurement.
{"material": "amorphous SiO₂/largely crystalline HfO₂ with an oxide layer of 75% Ca and 25% Na", "family": "dipole layers between amorphous silica and largely crystalline hafnia", "design": {"dopant": "Ca", "codopant": "Na", "share": 25}, "added_cations_1e14_per_cm2": {"Ca": 5.44, "Na": 1.81}, "method": "Learned potentials made this structure. NEP89 quenched the two films, and PET-MAD relaxed them, and then, with every mass set to 25 u, melted the middle of the stack at 5000 K, held it at 3200 K for 4.5 ps, cooled it to 1400 K in 9 ps and then to 100 K, and relaxed it. r²SCAN at 500 eV (PAW, Γ point, dipole correction) then relaxed it for up to 12 steps, towards 0.12 eV/Å. Atoms tagged 0 stayed where the potentials put them, and those tagged 2 moved as one body. The undoped stacks' and crystalline oxides' values were calculated beforehand in the DFT code, with the same PAW files. A threshold shift is the vacuum step of a blank, which is the same stack with a layer of HfO₂, less this stack's.", "check_against_measurements": "This method missed its check: for six elements, differences between mean shifts were 0.32 V off, where 0.25 was allowed and predicting no change gives 0.44. That supports a large change's direction, and not its size. The other quantities are unchecked. No measured shift was compared for Ca. No measured shift was compared for Na.", "limits": "There is no silicon channel, gate metal or fixed charge, and the layer was put at the interface by hand. The potentials have no explicit long-range electrostatics. PET-MAD's energies favour large dipoles more than r²SCAN's do, so it probably exaggerates differences between layers. The slab's free faces can set its gap. The melt's height is fixed by an assumed volume for each oxide, which the added thickness mostly repeats.", "note": "This is one small glass. Its step scatters from glass to glass by 0.6 to 1.2 V, depending on the layer, so only the mean of many is a prediction. A state's shares are as the DFT code divides it among the atoms, and another division would give other shares.", "zero_of_the_shifts": "The blank only adds HfO₂ to HfO₂, which should shift nothing, yet its vacuum step lies 0.26 ± 0.05 V from that of the stack with no layer, for an unknown cause. So the zero of these shifts is unsure by about that much, and those from the blank were mostly more negative than the measured ones.", "threshold_shift_of_all_cells_V": {"mean": -1.138, "standard_error": 0.086, "cells": 128, "mean_from_the_stack_with_no_layer": -0.874}, "r2SCAN": {"vacuum_step_hafnia_less_silica_eV": -0.418, "slab_gap_eV": 4.31, "highest_filled_state_shares": {"O": 0.94, "Si": 0.01, "Hf": 0.03, "Na": 0.0, "Ca": 0.03}, "lowest_empty_state_shares": {"O": 0.67, "Si": 0.21, "Hf": 0.02, "Na": 0.04, "Ca": 0.06}, "threshold_shift_V": -1.407, "largest_force_left_eV_per_angstrom": 0.112, "dopants": {"Ca": {"effective_coordination_number": 4.73, "oxygen_bond_angstrom": 2.328, "share_of_its_oxygens_on_Si": 0.65, "share_of_its_oxygens_on_Hf": 0.5}, "Na": {"effective_coordination_number": 4.16, "oxygen_bond_angstrom": 2.359, "share_of_its_oxygens_on_Si": 0.78, "share_of_its_oxygens_on_Hf": 0.33}}, "Si_O_Si_bridges": 41, "oxygens_on_one_Si": 14, "O_O_bonds": 0}, "structure_from_the_learned_potentials": {"cell_angstrom": [10.5, 10.5, 28.0], "elements": "O Si O O O O O O Si Si O O O Si O O O Si O O Si O O O Si Si O Si Si Si Si O O O O O O Si Si O Si O Si O O O O O Si Si O O O Si O O O Si O O Si O Si O O Si Si O O O O O Hf O O O Hf O O O O O O O O O Hf O Hf O O O O O O O Hf O O O O O Hf O Hf O O O Hf O Hf Hf Hf O O O Hf O Hf Hf O O O Hf Hf O Hf O Hf O O Hf O O O Hf O Hf Hf Hf O Hf O O Na O Ca Ca O Na Ca Ca Ca O O O Ca O O", "tags": "110000110001111101010001101100011000100010010101110001001001010101101000212111222211222212122122111221111212222212121111211221222122111112122111111111111111111", "positions_angstrom": [[9.722, 4.052, 12.359], [0.68, 1.291, 9.153], [7.84, 9.416, 5.54], [8.157, 5.403, 7.329], [1.144, 0.239, 5.786], [3.814, 4.537, 5.527], [5.616, 8.983, 13.17], [6.548, 0.903, 9.669], [5.002, 1.686, 6.062], [2.759, 5.348, 6.489], [5.724, 2.92, 5.316], [1.674, 0.551, 10.275], [4.13, 10.351, 9.531], [3.168, 0.198, 10.807], [4.992, 4.162, 12.064], [5.81, 6.756, 12.116], [7.448, 3.324, 8.837], [9.062, 5.065, 11.306], [1.737, 1.59, 7.908], [6.397, 1.012, 14.317], [8.158, 5.497, 5.701], [0.932, 2.723, 5.588], [3.029, 6.828, 5.908], [9.378, 4.954, 9.68], [9.466, 8.162, 11.62], [9.995, 9.21, 8.592], [9.786, 8.593, 10.061], [1.623, 1.195, 15.23], [6.322, 9.556, 6.106], [4.019, 7.942, 6.524], [8.679, 4.283, 8.379], [5.311, 5.676, 9.86], [9.628, 6.533, 11.694], [1.177, 5.092, 6.388], [6.14, 9.698, 7.723], [0.122, 8.522, 5.543], [1.106, 1.432, 16.775], [4.744, 5.787, 8.386], [5.435, 4.437, 5.77], [9.903, 0.354, 8.641], [5.896, 5.349, 11.352], [5.652, 0.36, 5.445], [0.051, 3.935, 6.166], [2.583, 3.767, 11.042], [9.838, 3.474, 7.561], [4.969, 3.05, 9.783], [8.956, 8.503, 7.579], [3.058, 9.686, 12.032], [6.244, 0.203, 15.685], [6.163, 2.326, 8.969], [4.578, 7.365, 7.96], [5.369, 8.294, 5.692], [9.338, 4.465, 5.212], [6.31, 8.327, 11.91], [8.583, 6.984, 5.301], [2.973, 9.179, 6.433], [0.138, 2.534, 9.939], [1.333, 9.26, 6.39], [5.412, 1.902, 7.607], [0.519, 1.424, 14.077], [9.041, 8.372, 5.957], [7.436, 4.904, 11.371], [1.845, 1.586, 6.289], [7.921, 8.458, 12.008], [5.596, 4.886, 7.333], [4.033, 3.163, 11.11], [5.728, 10.024, 9.291], [3.397, 1.702, 5.879], [10.412, 8.866, 12.681], [3.217, 5.222, 8.072], [0.969, 8.95, 7.947], [6.674, 5.241, 5.072], [6.612, 7.814, 22.502], [7.521, 9.638, 15.785], [0.068, 6.075, 22.875], [4.333, 7.857, 17.25], [8.254, 9.358, 17.707], [1.461, 2.604, 18.964], [2.51, 9.572, 22.922], [5.315, 9.563, 22.872], [2.829, 4.316, 21.098], [0.11, 4.327, 20.912], [6.668, 9.725, 18.895], [9.445, 2.626, 19.189], [2.511, 6.066, 22.916], [8.085, 0.817, 21.111], [6.611, 0.814, 22.498], [7.757, 9.568, 22.928], [0.407, 4.441, 18.744], [0.116, 0.818, 20.915], [9.496, 6.078, 19.218], [0.061, 2.579, 22.866], [2.835, 0.816, 21.107], [1.476, 9.733, 18.479], [5.366, 7.808, 20.914], [8.088, 7.821, 21.118], [3.047, 9.451, 17.095], [6.651, 2.458, 19.037], [9.59, 7.862, 17.25], [5.358, 4.313, 20.906], [2.505, 2.57, 22.917], [4.296, 4.135, 17.172], [5.356, 0.869, 18.781], [9.113, 0.72, 17.436], [2.807, 2.683, 17.425], [0.118, 7.832, 20.922], [1.756, 4.45, 17.085], [8.082, 4.322, 21.105], [3.949, 6.065, 21.389], [7.752, 2.568, 22.917], [9.2, 6.071, 21.402], [1.361, 4.32, 22.495], [3.094, 6.066, 17.12], [5.364, 0.81, 20.911], [9.555, 9.529, 19.309], [5.314, 6.059, 22.867], [5.46, 7.968, 18.874], [3.719, 0.848, 17.519], [0.517, 7.826, 18.71], [8.395, 6.075, 17.244], [5.31, 2.566, 22.864], [1.825, 7.719, 16.978], [4.155, 9.527, 19.238], [1.367, 7.821, 22.505], [1.362, 0.82, 22.5], [4.529, 6.051, 19.13], [3.951, 9.567, 21.394], [7.757, 6.064, 22.926], [9.195, 2.572, 21.392], [7.085, 4.584, 17.753], [0.067, 9.579, 22.886], [3.945, 2.567, 21.388], [6.403, 1.182, 16.989], [9.595, 4.365, 17.146], [4.88, 9.811, 15.729], [8.133, 2.665, 17.514], [3.783, 6.216, 15.3], [6.607, 4.315, 22.494], [0.233, 0.901, 18.708], [9.204, 9.571, 21.406], [2.836, 7.819, 21.11], [5.467, 4.155, 18.815], [4.117, 2.605, 19.258], [1.591, 6.125, 18.984], [4.338, 4.067, 14.736], [6.027, 8.855, 10.371], [8.797, 0.74, 14.51], [0.888, 2.541, 11.995], [7.941, 6.07, 15.358], [1.298, 4.385, 9.326], [9.222, 4.364, 14.66], [4.396, 0.308, 13.613], [1.83, 8.6, 13.531], [7.025, 7.509, 17.727], [8.358, 2.615, 15.547], [2.896, 2.227, 15.19], [5.766, 7.568, 15.156], [3.838, 1.572, 11.609], [2.203, 10.12, 15.213]]}, "structure_after_r2SCAN": {"cell_angstrom": [10.5, 10.5, 28.0], "elements": "O Si O O O O O O Si Si O O O Si O O O Si O O Si O O O Si Si O Si Si Si Si O O O O O O Si Si O Si O Si O O O O O Si Si O O O Si O O O Si O O Si O Si O O Si Si O O O O O Hf O O O Hf O O O O O O O O O Hf O Hf O O O O O O O Hf O O O O O Hf O Hf O O O Hf O Hf Hf Hf O O O Hf O Hf Hf O O O Hf Hf O Hf O Hf O O Hf O O O Hf O Hf Hf Hf O Hf O O Na O Ca Ca O Na Ca Ca Ca O O O Ca O O", "tags": "110000110001111101010001101100011000100010010101110001001001010101101000212111222211222212122122111221111212222212121111211221222122111112122111111111111111111", "positions_angstrom": [[9.669, 3.981, 12.245], [0.676, 1.298, 9.143], [7.84, 9.416, 5.54], [8.157, 5.403, 7.329], [1.144, 0.239, 5.786], [3.814, 4.537, 5.527], [5.881, 9.38, 12.963], [6.56, 0.954, 9.671], [5.002, 1.686, 6.062], [2.759, 5.348, 6.489], [5.724, 2.92, 5.316], [1.657, 0.54, 10.24], [4.169, 10.42, 9.55], [3.167, 0.316, 10.788], [4.93, 4.407, 12.014], [6.018, 6.941, 12.094], [7.448, 3.324, 8.837], [9.008, 5.04, 11.245], [1.737, 1.59, 7.908], [6.494, 1.922, 13.778], [8.158, 5.497, 5.701], [0.932, 2.723, 5.588], [3.029, 6.828, 5.908], [9.378, 5.007, 9.642], [9.654, 8.127, 11.626], [9.995, 9.21, 8.592], [9.917, 8.506, 10.036], [1.893, 2.058, 14.877], [6.322, 9.556, 6.106], [4.019, 7.942, 6.524], [8.679, 4.283, 8.379], [5.345, 5.809, 9.843], [9.539, 6.47, 11.778], [1.177, 5.092, 6.388], [6.14, 9.698, 7.723], [0.122, 8.522, 5.543], [1.449, 2.346, 16.426], [4.744, 5.787, 8.386], [5.435, 4.437, 5.77], [9.903, 0.354, 8.641], [5.928, 5.525, 11.332], [5.652, 0.36, 5.445], [0.051, 3.935, 6.166], [2.635, 4.117, 10.818], [9.838, 3.474, 7.561], [5.019, 3.179, 9.749], [8.956, 8.503, 7.579], [3.195, 9.905, 12.07], [6.601, 1.263, 15.229], [6.156, 2.359, 8.962], [4.578, 7.365, 7.96], [5.369, 8.294, 5.692], [9.338, 4.465, 5.212], [6.537, 8.51, 11.822], [8.583, 6.984, 5.301], [2.973, 9.179, 6.433], [0.162, 2.583, 9.88], [1.333, 9.26, 6.39], [5.412, 1.902, 7.607], [0.684, 1.994, 13.83], [9.041, 8.372, 5.957], [7.397, 4.881, 11.295], [1.845, 1.586, 6.289], [8.143, 8.629, 11.928], [5.596, 4.886, 7.333], [4.024, 3.408, 11.007], [5.752, 10.073, 9.275], [3.397, 1.702, 5.879], [10.765, 8.592, 12.631], [3.217, 5.222, 8.072], [0.969, 8.95, 7.947], [6.674, 5.241, 5.072], [6.992, 8.938, 22.027], [8.009, 10.904, 15.266], [0.448, 7.199, 22.4], [4.571, 8.792, 16.848], [8.59, 10.523, 17.19], [1.803, 3.698, 18.504], [2.89, 10.696, 22.448], [5.695, 10.687, 22.397], [3.208, 5.44, 20.624], [0.489, 5.451, 20.437], [7.009, 10.841, 18.39], [9.799, 3.802, 18.734], [2.89, 7.19, 22.441], [8.464, 1.941, 20.636], [6.99, 1.938, 22.024], [8.136, 10.692, 22.453], [0.701, 5.502, 18.274], [0.495, 1.942, 20.44], [9.838, 7.203, 18.748], [0.44, 3.703, 22.391], [3.214, 1.94, 20.632], [1.842, 10.796, 18.145], [5.745, 8.932, 20.438], [8.467, 8.945, 20.642], [3.4, 10.514, 16.778], [6.972, 3.595, 18.543], [9.891, 8.99, 16.78], [5.738, 5.437, 20.431], [2.884, 3.694, 22.442], [4.54, 5.309, 16.685], [5.72, 1.994, 18.278], [9.402, 1.909, 17.082], [3.106, 3.746, 16.951], [0.497, 8.956, 20.448], [1.984, 5.468, 16.59], [8.461, 5.446, 20.63], [4.328, 7.189, 20.914], [8.131, 3.692, 22.442], [9.579, 7.195, 20.926], [1.741, 5.444, 22.02], [3.244, 7.122, 16.684], [5.744, 1.934, 20.436], [9.892, 10.63, 18.822], [5.693, 7.183, 22.392], [5.803, 9.061, 18.399], [4.082, 1.951, 17.016], [0.812, 8.95, 18.244], [8.725, 7.204, 16.817], [5.689, 3.69, 22.389], [2.057, 8.866, 16.474], [4.518, 10.626, 18.736], [1.746, 8.945, 22.03], [1.741, 1.944, 22.025], [4.89, 7.16, 18.753], [4.33, 10.691, 20.919], [8.136, 7.188, 22.451], [9.574, 3.696, 20.917], [7.387, 5.766, 17.349], [0.446, 10.703, 22.411], [4.325, 3.691, 20.912], [6.729, 2.321, 16.474], [9.888, 5.484, 16.668], [5.375, 10.719, 15.501], [8.438, 3.8, 17.05], [3.588, 7.33, 14.763], [6.986, 5.439, 22.019], [0.553, 1.993, 18.282], [9.583, 10.695, 20.931], [3.215, 8.943, 20.635], [5.752, 5.294, 18.336], [4.451, 3.714, 18.761], [1.914, 7.221, 18.436], [4.165, 5.15, 14.182], [6.175, 8.884, 10.268], [8.843, 2.183, 13.714], [1.119, 2.803, 11.822], [8.226, 7.159, 14.951], [1.231, 4.547, 9.196], [9.566, 5.537, 14.243], [4.616, 0.713, 13.365], [2.073, 8.927, 13.836], [7.312, 8.658, 17.161], [8.572, 3.824, 15.084], [2.971, 3.279, 14.721], [6.128, 8.425, 14.987], [3.68, 1.836, 11.475], [2.68, 11.088, 14.872]]}, "run_times": ["melt and quench of 2 cells with the learned potential PET-MAD, 64 runs (159 atoms): 2,047 to 5,089 s each on 4 vCPUs (AMD EPYC, Intel Xeon).", "r²SCAN relaxation, 128 runs (159 atoms): 94 to 1,174 s each on 16 vCPUs (AMD EPYC, Intel Xeon).", "HSE06 single point, 4 runs (159 atoms): 416 to 817 s each on 16 vCPUs (AMD EPYC, Intel Xeon)."]}